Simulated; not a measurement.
{"formula": "Sc2MgIr", "space_group": "P4/mmm", "property": "optical response and colour of a metal", "method": {"name": "r²SCAN", "program": "dft", "known_error": "In our tests on 21 metals, its reflectance near 633 nm missed the measured one by 4 percentage points in the median, but by 19 to 28 in copper, TiN and AuAl₂, and in an earlier test by 38 in VN."}, "notes": ["The spectrum is that of independent particles, without local fields or spin–orbit coupling. The free electrons' damping isn't calculated, but taken as 0.1 eV. The transitions between bands are smeared by 0.1 eV, and their lifetimes, which would smooth peaks and dips, are left out.", "A reflectance is a flat surface's at normal incidence, and the colour is that of its mirror reflection in daylight. They and ε are means over polarisations. The film is free-standing and has that mean ε, and the sunlight is AM1.5G. The sphere is far smaller than the wavelength, and a value for a range is a mean over photon energy. The dip is the lowest clear local minimum from 390 to 750 nm, and its place is only rough.", "The lowest plasmon is taken as the first energy at which ε₁ rises through zero with an ε₂ under 2, or under 5 if that zero is sharp. The strongest peak of energy loss can lie far higher. Over 8 eV ε₁ often grazes zero, so the plasmon can be many eV wide, and another zero could have counted. Its energy hasn't been tested against measurement."], "values": {"unscreened_plasma_energy_of_free_electrons_eV": 3.88, "least_unscreened_plasma_energy_over_polarisations_eV": 2.78, "polarisation_of_plasmon_and_onset": "across c", "lowest_plasmon_eV": 11.8, "interband_onset_eV": null, "reflectance_percent": {"450 nm": 39, "550 nm": 50, "633 nm": 52, "650 nm": 54}, "permittivity_at_633_nm": {"ε1": -2.4, "ε2": 15}, "dip_in_reflectance": {"wavelength_nm": 420, "reflectance_percent": 35}, "interband_ε2": {"0.5 eV": 73, "0.75 eV": 44, "1 eV": 32, "1.25 eV": 21, "1.5 eV": 16, "2 eV": 15, "3 eV": 8.3, "5 eV": 11}, "plasmonic_quality_−ε1/ε2_at_633_nm": 0.16, "colour_CIELAB": {"L*": 76, "a*": -2, "b*": 12, "C*": 12}, "sunlight_absorbed_by_an_opaque_piece_percent": 44, "daylight_through_a_10_nm_film_percent": 33, "width_of_hyperbolic_range_eV": 0.0, "absorption_of_a_small_sphere_in_water_um2_per_um3": {"400 to 700 nm": 22, "700 to 1350 nm": 6.9}, "mean_interband_ε2_from_800_to_2500_nm": 35}, "structure": {"cell": {"a": 3.283, "c": 7.384}, "sites": [["Sc", "2g", 0, 0, 0.2906], ["Mg", "1c", 0.5, 0.5, 0], ["Ir", "1d", 0.5, 0.5, 0.5]], "relaxed_in": "r²SCAN", "starting_structure": "a calculated one from the Alexandria database"}, "ground_state": {"method": "r²SCAN", "program": "dft", "energy_above_hull_meV_per_atom": 51, "magnetic_order": "none"}, "notes_on_the_results": {"notes": ["The free electrons' plasma energy is 3.88 eV (4.3 across c and 2.8 along c). The plasmon is given for light polarised across c, where the crystal conducts best. That polarisation's ε₁ first rises through zero at 1.53 eV, but with an ε₂ of 14 that is too damped to count as a plasmon. The lowest zero that is sharp, or has little loss, is the plasmon at 11.80 eV.", "Up to 8 eV, the mean ε₂ of the transitions between bands has a local peak of 13 at 4.5 eV. For light polarised across c, the ε₂ of the transitions between bands is already over 1 at 0.3 eV, the lowest energy that is looked at, so no onset is given. A clear window, in which it stays under 1 just above the plasmon, is looked for only where the plasmon lies under 5 eV.", "Between 0.5 and 5 eV, a small sphere of it in water absorbs with its most prominent peak at 2.74 eV, where its cross-section for each volume is 31 μm² per μm³ and ε is −2.1 + 7.2i for the polarisation that absorbs most. By 5 eV that cross-section has risen further, to 48. The sphere's plasmon needs ε₁ near −3.5 and a small ε₂.", "From 2.46 eV to 2.90 eV, ε₁ is negative for one polarisation and positive for another, and that is the widest of several such stretches. But to count as hyperbolic it has to be larger in size than ε₂ in both, and no such range is 0.05 eV wide. Within that stretch it comes nearest at 2.79 eV, where ε is 1.7 + 8.3i across c and −1.5 + 6.9i along c."]}, "run_times": {"this_property": ["r²SCAN single point with independent-particle optics (4 atoms, 726 k-points, 363-point k-mesh for the optics, 65 bands, k·p interpolation between the k-points): 33 s on 4 vCPUs (AMD EPYC)."]}}